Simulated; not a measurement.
{"formula": "Ca4DyO(BO3)3", "space_group": "Cm", "property": "band gap under pressure", "method": {"name": "r²SCAN, from cells of slightly less and more volume with the shape and atoms relaxed, at 0 K", "program": "our DFT code", "known_error": "In our tests of r²SCAN on nine mostly stiff crystals without moments, the gap's dE/d ln V was on average 1.0 eV from the measured one and its dE/dP 7 meV per GPa, though a soft crystal's error per GPa can be many times that; none of those tests used our PAW files with 4f in the core."}, "notes": ["With 4f held in the core, the band edges are those of the other electrons, and the real crystal may have a 4f level between them.", "The remaining notes are on the crystal's structure and ground state.", "Dy is calculated as trivalent, with its 4f electrons held in the core, so their moment and levels are left out. Its PAW file is pslibrary's, regenerated with an added f projector that was set by agreement with VASP.", "The gap in r²SCAN is usually too narrow, but the 4f levels that are left out, above all Pr's and Tb's, can really lie inside a wide gap, and make the real one narrower still."], "structure": {"cell": {"a": 8.057, "b": 15.962, "c": 3.525, "beta": 101.24}, "sites": [["Ca", "4b", 0, 0.112, 0], ["Ca", "4b", 0.1206, 0.317, 0.3254], ["Dy", "2a", 0.3612, 0, 0.6748], ["B", "2a", 0.7315, 0, 0.372], ["B", "4b", 0.3085, 0.1937, 0.754], ["O", "2a", 0.1896, 0, 0.0958], ["O", "2a", 0.557, 0, 0.2755], ["O", "4b", 0.1498, 0.1727, 0.5572], ["O", "4b", 0.318, 0.4253, 0.4201], ["O", "4b", 0.3304, 0.2681, 0.9526], ["O", "4b", 0.4445, 0.1407, 0.7485]], "relaxed_in": "r²SCAN", "starting_structure": "a calculated one from the Open Quantum Materials Database"}, "values": {"gap_slope_with_pressure_meV_per_GPa": 52.9, "gap_slope_with_log_volume_eV": -5.84, "least_direct_gap_slope_with_log_volume_eV": -5.84, "hydrostatic_bulk_modulus_GPa": 110}, "ground_state": {"method": "r²SCAN", "program": "our DFT code", "energy_above_hull_meV_per_atom": 3, "band_gap_eV": 5.12, "magnetic_order_without_4f_moments": "none"}, "notes_on_the_results": {"notes": ["With 2% less and more volume (steps of 0.02 in ln V), and the shape and atoms relaxed, the pressure changes by +2.31 and −2.11 GPa, which is a bulk modulus of 110 GPa. Each 1% of volume changes a by 0.31%, b by 0.33% and c by 0.37%, and the angles too.", "The r²SCAN gap changes by +117 meV when squeezed and by −117 meV when stretched, so dE/d ln V is −5.84 eV and dE/dP is 52.9 meV per GPa.", "The gap stays direct, so the least direct gap has nearly the same slope."]}, "run_times": {"this_property": ["Our DFT code, r²SCAN relaxation in a fixed cell, 7 runs (18 atoms, 192 k-points): from 18 s (1 step) to 77 s (5 steps) on 16 vCPUs, summing to 4.5 min.", "Our DFT code, r²SCAN single point with band energies, 3 runs (18 atoms, 48 k-points): from 10 s to 17 s (both of those: bands at 51 k-points) on 16 vCPUs (AMD EPYC), summing to 42 s.", "Together these used 84 vCPU-minutes."]}}